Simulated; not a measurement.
{"formula": "Ti2VAl", "space_group": "Fm-3m", "property": "magnetic moments under pressure", "method": {"name": "r²SCAN, from cells of slightly less and more volume with the shape and atoms relaxed, at 0 K", "program": "dft", "known_error": "In our tests of r²SCAN on three strongly magnetic metals, the net moment's fall with pressure was within 12% of the measured one in two of them, but three times too small in YFe₂, and in 29 crystals whose d ln m/d ln V was 1 or more, another meta-GGA found no magnetic order in half, and typically differed by a factor of two in the rest."}, "notes": ["The remaining notes are on the crystal's structure and ground state.", "r²SCAN can give a metal moments that are too large, or that the real one lacks, and can choose the wrong order."], "caution": "The crystal's structure or ground state is in some doubt; see the notes after the results.", "structure": {"cell": {"a": 6.348}, "sites": [["Ti", "8c", 0.25, 0.25, 0.25], ["V", "4a", 0, 0, 0], ["Al", "4b", 0.5, 0.5, 0.5]], "relaxed_in": "r²SCAN", "starting_structure": "a calculated one from the Alexandria database"}, "values": {"log_moment_slope_with_log_volume": 1.77, "hydrostatic_bulk_modulus_GPa": 120}, "ground_state": {"method": "r²SCAN", "program": "dft", "energy_above_hull_meV_per_atom": 25, "magnetic_order": "ferromagnetic"}, "notes_on_the_results": {"notes": ["With 2% less and more volume (steps of 0.02 in ln V), and the shape and atoms relaxed, in the same magnetic order, the pressure changes by +2.50 and −2.30 GPa, which is a bulk modulus of 120 GPa.", "The integral of the spin density's size, which is 0.81 μB per atom, changes by −3.51% when squeezed and by +3.57% when stretched, so d ln m/d ln V is 1.77. The net moment changes by −0.034 and +0.037 μB per formula unit.", "The remaining notes are on the crystal's structure and ground state.", "Another structure of this formula, one built by analogy with a form of Ti₂NbAl, in space group Cmcm, lies 22 meV per atom below the crystal."]}, "run_times": {"this_property": ["r²SCAN relaxation in a fixed cell, 3 runs (4 atoms, 15×15×15 k-mesh, spin-polarised, 1 step): 5 to 9 s each on 16 vCPUs (Intel Xeon), summing to 22 s."]}}